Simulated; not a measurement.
{"step": "NH3* + O* → NH2* + OH*", "face": "Ir(111)", "about": "Part of a network of reactions for the thermal atomic layer deposition of Ir on itself. The slab was cut from the crystal at rev-vdW-DF2's lattice (a = 3.859 Å), and is 11.1 Å thick, with its lowest 67% of atoms held. In rev-vdW-DF2's tests of this slab with Cl, CO and an adatom, a finer k-mesh than the energies' moved an energy of adsorption by up to 0.02 eV (1.0%), a wider cell (where the site was the same) by 0.05 eV (2.3%), and more held layers by 0.06 eV (2.9%), where the percentages are of those energies' mean size.", "method": "Plane-wave PAW DFT in our DFT code. rev-vdW-DF2 made the structures and vibrations, from starts that learned potentials proposed, and r²SCAN+rVV10, optB88-vdW and RPBE are single points on those structures. optB88-vdW is close kin to rev-vdW-DF2, so their agreement shows little, and RPBE has no dispersion, so it binds large fragments too weakly. A star marks what is adsorbed. Each fragment is alone in its cell on a clean face, where a film that grows is crowded and rough. Energies are electronic, with no zero-point energy unless they say so. The slab is Ir96, with its lowest 64 atoms held, in a cell of 1.03 nm² by 27.5 Å, with a dipole correction. Its k-mesh is 2×2 shifted for structures and 3×3 shifted for energies, which are extrapolated from a Gaussian smearing of 0.2 eV. Each energy had a search for lower electronic states. rev-vdW-DF2's also tested for a magnet, and the other methods have spin only where it found one. Wavenumbers are with the slab held still, so by the reduced mass the stretch of a bond to one of its atoms is too low, by up to about half where that atom is much the lighter. Reactants and products are each at their lowest found, and apart, from runs that aren't among those timed here. Atoms count as bonded within 1.22 times the sum of their covalent radii plus 0.1 Å, and hollows of different stacking aren't told apart.", "search": "The learned potential PET-MAD began 18 scans and 40 guesses with the bonds half made, and refined the lowest, which it also tried at 24 other places. Another learned potential climbed from 32 copies of the lowest tops. DFT tried 3 of the lowest paths, and a lower one may exist. Moves between sites and conformers are taken to be faster than the step. One calculator jumped between all these structures, which is the likely cause of any warning on its trajectory's energy.", "known_errors": ["Against 15 barriers of small molecules on Ru, Rh, Ir and NiAl, derived from measurements (three are those of functionals that match molecular beams, one of them RPBE), the mean absolute error was 0.41 eV (46% of the mean size) in rev-vdW-DF2, 0.50 (55%) in r²SCAN+rVV10, 0.35 (39%) in optB88-vdW and 0.16 (18%) in RPBE. On average rev-vdW-DF2 put the 7 from the gas 0.56 eV (77%) too low, the 5 splittings on the surface 0.29 eV (31%) too low and the 3 recombinations 0.28 eV (22%) too high. In rev-vdW-DF2, 29 differences between them of over 0.2 eV (0.87 on average) were 58% off, and 86% had the right sign. So rev-vdW-DF2 missed our pass mark (0.2 eV and 25%, with differences under 50% off and 85% right in sign). RPBE met it. Trends between faces are barely tested. No measured case had a halogen, a precursor or a large ligand, or was on Mo or a silicide.", "A random 162 steps were searched again on PET-MAD alone, about three times as hard and from another seed. In rev-vdW-DF2 its top was over 0.1 eV lower (about 14% of a typical barrier) in 24, and that much higher in 11. Only 10 of the lower ones were converged saddles that lead to the products, and those were at most 0.5 eV lower.", "As a test of the program alone, VASP made r²SCAN+rVV10 single points on the same structures for 1099 steps of smaller fragments without spin. Its barriers differed from our DFT code's by a mean 0.004 eV (0.6% of their mean size), and by at most 0.03."], "outcome": "The top is a saddle that was converged on DFT's forces, with a negative curvature along its mode. DFT relaxations from its two sides gave the structures before and after it. Those could stop at 0.05 eV/Å, so either may be a shelf and no true minimum.", "top_above_the_reactants_eV": {"rev-vdW-DF2": 1.03, "r²SCAN+rVV10": 1.13, "optB88-vdW": 1.02, "RPBE": 0.96, "range": "0.17 eV, 16% of their mean size (0.11 eV without RPBE)"}, "reaction_energy_eV": {"rev-vdW-DF2": 0.56, "r²SCAN+rVV10": 0.54, "optB88-vdW": 0.59, "RPBE": 0.64, "range": "0.10 eV, 17% of their mean size (0.05 eV without RPBE)", "signs": "agree"}, "rates": {"about": "By transition-state theory, at kT/h over the highest in free energy of the top and the two sides, with no tunnelling, diffusion or count of equivalent paths. Where two fragments meet, a constant is per site, and is to be multiplied by both coverages. The adsorbate's atoms vibrate harmonically on a rigid slab, with imaginary modes and those under 50 cm⁻¹ raised to that, which understates the entropy of what is loosely bound.", "°C": [200, 300, 400], "forward": {"rev-vdW-DF2_zero_point_change_to_the_top_eV": -0.14, "rev-vdW-DF2_prefactor_over_the_top_at_300_°C_per_s": "2.0e+12", "log10_rate_constant_per_s": {"rev-vdW-DF2": [2.9, 4.5, 5.7], "r²SCAN+rVV10": [1.8, 3.6, 4.9], "optB88-vdW": [3.0, 4.6, 5.8], "RPBE": [3.6, 5.1, 6.2], "range": [1.8, 1.5, 1.3], "range_without_RPBE": [1.2, 1.0, 0.9]}}, "backward": {"rev-vdW-DF2_zero_point_change_to_the_top_eV": -0.12, "rev-vdW-DF2_prefactor_over_the_top_at_300_°C_per_s": "1.6e+13", "log10_rate_constant_per_s": {"rev-vdW-DF2": [9.5, 10.1, 10.6], "r²SCAN+rVV10": [8.1, 9.1, 9.7], "optB88-vdW": [9.8, 10.4, 10.9], "RPBE": [11.0, 11.4, 11.7], "range": [2.9, 2.3, 2.0], "range_without_RPBE": [1.7, 1.3, 1.2]}}}, "in_rev-vdW-DF2": {"apart": {"NH3*": "N to 1 Ir", "O*": "O to 3 Ir", "NH2*": "N to 2 Ir", "OH*": "O to 2 Ir"}, "along_the_path": {"before": {"eV_against_the_top_on_the_structures_mesh": -0.28, "parting_N1–H4_Å": 1.05, "forming_H4–O5_Å": 1.77, "bonded": "N to 1 Ir; O to 1 Ir"}, "top": {"eV_against_the_top_on_the_structures_mesh": 0.0, "parting_N1–H4_Å": 1.41, "forming_H4–O5_Å": 1.12, "bonded": "N to 1 Ir; O to 1 Ir"}, "after": {"eV_against_the_top_on_the_structures_mesh": -0.01, "parting_N1–H4_Å": 1.61, "forming_H4–O5_Å": 1.04, "bonded": "N to 1 Ir; O to 1 Ir"}}, "at_the_top": {"bonds_to_the_slab_Å": {"N1–Ir(s)": [2.05], "O5–Ir(s)": [1.89]}, "own_bonds_Å": {"N1–H2": 1.02, "N1–H3": 1.02, "H4–O5": 1.12}, "bader_charge_e": -0.57, "bader_charges_e": {"N1": -1.0, "H2": 0.37, "H3": 0.36, "H4": 0.56, "O5": -0.86}, "work_function_eV": {"clean": 5.75, "with_it": 5.42}, "d_band_centre_of_the_bonded_atoms_when_clean_eV": -2.13, "largest_move_of_a_slab_atom_Å": 0.11, "wavenumbers_cm-1": "468i 95 144 199 378 486 627 807 817 986 1206 1408 1498 3345 3437", "structure_Å": "N1 0.00 0.00 2.14; H2 -0.40 0.84 2.58; H3 -0.44 -0.82 2.57; H4 1.41 -0.03 2.23; O5 2.50 -0.03 1.98; Ir(s) -0.18 0.03 0.09; Ir(s) 2.62 0.01 0.10"}}, "run_times": ["a search for a fragment's poses with the learned potential PET-MAD (100 atoms): 77 s on 16 vCPUs (AMD EPYC).", "a search for a step's saddles with the learned potential PET-MAD (101 atoms): 1,112 s on 16 vCPUs (AMD EPYC).", "rev-vdW-DF2 search for a saddle and its ends in our DFT code, with the learned potential PET-MAD choosing the steps, 2 runs (101 atoms): 575 to 615 s each on 16 vCPUs (AMD EPYC).", "rev-vdW-DF2 relaxation of a slab in our DFT code (96 atoms): 58 s on 16 vCPUs (AMD EPYC).", "rev-vdW-DF2 single point on a slab in our DFT code, with a search for lower electronic states, 3 runs (96 to 101 atoms): 30 to 457 s each on 16 vCPUs (AMD EPYC).", "r²SCAN+rVV10 single point on a slab in our DFT code, with a search for lower electronic states, 2 runs (96 to 101 atoms): 185 to 206 s each on 16 vCPUs (AMD EPYC).", "optB88-vdW single point on a slab in our DFT code, with a search for lower electronic states, 2 runs (96 to 101 atoms): 52 to 78 s each on 16 vCPUs (AMD EPYC).", "RPBE single point on a slab in our DFT code, with a search for lower electronic states, 2 runs (96 to 101 atoms): 39 to 54 s each on 16 vCPUs (AMD EPYC).", "searches for saddles and their ends with a learned potential, and not DFT (101 atoms): 16 s on one shared H100.", "rev-vdW-DF2 force constants of an adsorbate by finite differences in our DFT code (101 atoms): 610 s on 16 vCPUs (AMD EPYC)."]}